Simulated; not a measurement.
{"formula": "Ga8SbAs7", "space_group": "F-43m", "property": "surface energy and band edges", "of": {"face": "(3 3 1)", "terminations": ["4 Ga, with 4 As at 0.34 Å beneath it as cut", "SbAs3, with 4 Ga at 0.31 Å beneath it as cut"]}, "method": {"name": "r²SCAN on a slab", "program": "dft"}, "notes": ["The cut breaks 7.7 Ga–As (2.45 to 2.48 Å) and 0.7 Ga–Sb (2.57 Å) bonds per nm², for the two new faces together.", "The slab's two sides differ, so its energy and stress are their means, and any pair of numbers is in the order of the terminations.", "The slab is bare and stoichiometric. A learned potential (PET-OMat) chose its cut.", "The values leave out spin–orbit coupling.", "The remaining notes are on the crystal's structure and ground state.", "With spin–orbit coupling a gap in r²SCAN is usually too narrow, so it needn't be nearer the real one than the gap without."], "caution": "Some of these results are doubtful; see the notes after them.", "structure": {"cell": {"a": 11.455}, "sites": [["Ga", "16e", 0.1295, 0.1295, 0.1295], ["Ga", "16e", 0.6247, 0.6247, 0.6247], ["Sb", "4a", 0, 0, 0], ["As", "4b", 0.5, 0.5, 0.5], ["As", "24g", 0.0001, 0.25, 0.25]], "relaxed_in": "r²SCAN", "starting_structure": "an ordered model of a disordered alloy, made by putting other elements into a structure from the Materials Project or the Crystallography Open Database and relaxing it with the learned potential PET-OMat", "slab": {"atoms": 96, "thickness_A": 15.8, "surface_cell": {"a": 8.1, "b": 18.11, "gamma": 77.1}}}, "values": {"mean_surface_energy_J_per_m2": null, "ionisation_energy_eV": null, "electron_affinity_eV": null}, "ground_state": {"method": "r²SCAN", "program": "dft", "energy_above_hull_meV_per_atom": 18, "magnetic_order": "none"}, "notes_on_the_results": {"notes": ["As cut, the slab seems to have an electric field inside, from a polar cut or from charge that passes between its sides, and it wasn't relaxed. Another termination of this face needn't have one. Such a field tilts a slab's levels, and makes its energy depend on its thickness. So its figures are unreliable, and none is given as a value.", "The remaining notes are on the crystal's structure and ground state.", "Without spin–orbit coupling, a narrow gap in r²SCAN of a compound of Sb, Te, Hg or Tl can be too wide as well as too narrow."], "on_the_method": {"known_error": "None applies, since it gives no value."}}, "run_times": {"this_property": ["The learned potential PET-OMat, first guess at the structure, which DFT may not use (16 atoms): 13 s on 4 vCPUs (AMD EPYC).", "The learned potential PET-OMat, screening and relaxations of candidate slabs, 5 runs (at most 128 atoms): from 61 s (1 face) to 2.0 min (7 faces) on 16 vCPUs, summing to 7.2 min.", "r²SCAN single point, 28 runs: from 17 s (48 atoms, 4 k-points, cell with vacuum) to 7.2 min (96 atoms, 28 k-points, cell with vacuum) on 16 vCPUs, summing to 65 min.", "r²SCAN single point, 5 runs: from 36 s (32 atoms, 4 k-points, cell with vacuum) to 80 s (32 atoms, 40 k-points) on 4 vCPUs (AMD EPYC), summing to 4.1 min.", "r²SCAN single point (160 atoms, 16 k-points, cell with vacuum): 13 min on 32 vCPUs (Intel Xeon).", "r²SCAN relaxation in a fixed cell, 4 runs (cell with vacuum): from 50 s (48 atoms, 6 k-points, 5 steps) to 80 s (48 atoms, 9 k-points, 10 steps) on 16 vCPUs, summing to 4.4 min.", "r²SCAN single point with band energies, 2 runs (cell with vacuum): 97 s (48 atoms, 16 k-points, bands at 16 k-points) and 3.2 min (80 atoms, 12 k-points, bands at 14 k-points) on 16 vCPUs (AMD EPYC).", "r²SCAN single point with band energies (16 atoms, 4×4×4 k-mesh, bands at 1 k-point): 11 s on 4 vCPUs (AMD EPYC).", "HSE06 single point (16 atoms, 4×4×4 k-mesh): 40 s on 16 vCPUs (AMD EPYC).", "HSE06 single point, 2 runs (4 k-points, cell with vacuum): 16 min (32 atoms) and 41 min (48 atoms) on 16 vCPUs (AMD EPYC).", "Together these used 44 vCPU-hours.", "These runs were for 9 cuts of its faces together."]}}